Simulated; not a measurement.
{"formula": "Gd2PCl2", "space_group": "P-3m1", "property": "plasma frequency and Fermi velocity", "method": {"name": "r²SCAN+rVV10", "program": "The DFT code and BoltzTraP2 26.3.1", "known_error": "In our tests on 28 metals, its plasma frequencies missed the measured ones by 13% in the median and were mostly too high, most of all in the magnets Fe and FeSn, at 1.7 and 2.6 times the measured."}, "notes": ["BoltzTraP2 interpolated the bands from 5096 irreducible k-points. The sums over the Fermi surface are at 300 K, without spin–orbit coupling, averaged over magnetic domains. The plasma frequency is Drude's, unscreened. All electrons are taken to have one mean free path λ, which isn't calculated. Correlations that make electrons heavier are left out.", "These are the figures of the magnetic order that is given, and can change much with that order.", "The remaining notes are on the crystal's structure and ground state.", "Without a U, r²SCAN+rVV10 can turn an insulating oxide or halide with moments into a metal."], "caution": "The crystal's structure or ground state is in some doubt; see the notes after the results.", "values": {"plasma_frequency_eV": 3.06, "rms_fermi_velocity_1e5_m_per_s": 5.48, "resistivity_times_mean_free_path_1e-16_ohm_m2": 29.2, "lowest_plasma_frequency_eV": 0.51, "highest_plasma_frequency_eV": 3.73, "resistivity_times_mean_free_path_along_best_axis_1e-16_ohm_m2": 19.7, "resistivity_times_mean_free_path_along_worst_axis_1e-16_ohm_m2": null}, "structure": {"cell": {"a": 3.978, "c": 9.257}, "sites": [["Gd", "2d", "1/3", "2/3", 0.169], ["P", "1a", 0, 0, 0], ["Cl", "2d", "1/3", "2/3", 0.6547]], "relaxed_in": "r²SCAN+rVV10", "starting_structure": "a calculated one from the Alexandria database"}, "ground_state": {"method": "r²SCAN+rVV10", "program": "dft", "energy_above_hull_meV_per_atom": 0, "magnetic_order": "antiferromagnetic"}, "notes_on_the_results": {"notes": ["The plasma frequency is 3.73 eV in the ab plane and 0.51 along c, with a root mean square of 3.06. On their own k-mesh, these sums have 0.30 states per eV and atom at the Fermi level.", "The resistivity times λ is 19.7 × 10⁻¹⁶ Ω m² in the ab plane and 1100 along c, with a harmonic mean of 29.2. A product of over 999 isn't given as a value, since it is only rough, and the k-mesh's noise can make it far too low.", "The remaining notes are on the crystal's structure and ground state.", "r²SCAN+rVV10 can choose the wrong magnetic order in a metal."]}, "run_times": {"this_property": ["r²SCAN+rVV10 single point with band energies, 11 runs (10 atoms, 576 k-points, spin-polarised): from 37 s (bands at 86 k-points) to 5.1 min (bands at 1,698 k-points) on 16 vCPUs, summing to 26 min.", "BoltzTraP2, band interpolation and Boltzmann transport, 4 runs (10 atoms, 6 bands): from 4 s (86 irreducible k-points) to 15 s (1,662 irreducible k-points) on 4 vCPUs, summing to 28 s.", "BoltzTraP2, band interpolation and Boltzmann transport (10 atoms, 6 bands, 5,096 irreducible k-points): 57 s on 32 vCPUs (Intel Xeon).", "Together these used 7.6 vCPU-hours."]}}